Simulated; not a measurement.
{"material": "amorphous Tb₂O₃ on monolayer WS₂", "family": "amorphous insulators on monolayer channels", "design": {"channel": "WS2", "host": "Tb", "guest": null, "share": 0.3, "nitrogen": 0}, "what": "one periodic stack of amorphous Tb₂O₃ and monolayer WS₂, with two interfaces", "formula": "Tb42W12H8O67S24", "method": "A stack is periodic, with one perfect trigonal prismatic sheet of 12 formula units between the two faces of a film of the insulator. The film was melted and quenched alone by the learned potential PET-MAD, with every mass set to 25 u, and four hydrogens on each face, which extra anions balance (two H₂O in an oxide). Restraints kept it within 21 Å, the anions apart, and each hydrogen on an anion near its face. That potential, with D3's dispersion, laid the sheet on the film and set the stack's height. Then r²SCAN+rVV10 relaxed its atoms for up to about eight steps at Γ, and r²SCAN at one other k-point lined up the sheet and the film's middle by the potentials at their atoms. The insulator's edges are medians over 6 cells of the glass alone, which PET-MAD quenched and r²SCAN relaxed. They are from PBE0 with 1/ε∞ of exact exchange, in one snapshot of PET-MAD's zero-point and 300 K vibrations. The sheet is cut from the 2H crystal, as r²SCAN+rVV10 relaxes that. Its edges are the free sheet's in HSE06, each moved as spin–orbit coupling moves r²SCAN's. The code is our DFT code, but for the crystal, the spin–orbit shifts and the glass's ε∞, which are VASP's.", "check_against_measurements": {"summary": "This method failed its check, against 20 barriers for holes by photoemission on MoS₂ and WS₂ of one or more layers. A change of insulator was 1.31 eV off (root mean square), where 0.5 was allowed and predicting no change gives 1.28. The values were 1.0 eV off, and the worst, one each of TiO₂ and ZnO, 2.5 eV. Three changes of channel on silica were 0.95 eV off, against 0.57. Six conduction edges by internal photoemission were from 0.4 eV too low to 1.4 eV too high. These figures are from before hydrogen was tethered to the anions in the melt. The channel's gap, which the barrier for electrons subtracts, is unchecked, as are the density, the permittivity and the bonds.", "properties": {}}, "known_limit": "Where our DFT code holds a lanthanide's 4f shell in the core, it uses pslibrary's PAW files with an added f projector. That projector was set by agreement with VASP, so a repeat in VASP isn't wholly independent.", "caveats": ["The barriers rest on the dipoles of the film's faces, which the potential and the assumed amount of hydrogen set, and the standard errors leave that out. The potential feels no long-range field, and nothing keeps a film unpolarised. So a stack's barriers are for the film's middle, between faces whose own can differ by 2 eV. An insulator that is grown on a sheet may meet it quite differently, and its screening of the sheet's gap isn't included.", "A stack has a gap if r²SCAN gives it over 0.3 eV at its one k-point. The others are averaged in, and the mean is unsound if they are the majority.", "The learned potential treated Tb as Y. DFT has Tb with its 4f shell in the core, so the edges leave out any 4f levels.", "By our own rule, a cell is partly crystallised if its cations' strongest Bragg peak is over half a perfect crystal's. Glassy ones have 0.15 to 0.4 of it, and some lie between.", "The hybrid's gaps of these glasses can miss those of real films by about 2 eV either way. Silica's is 9.9 eV against a measured 8.9 (Afanas'ev and Stesmans, 2000).", "The quick quench leaves defects in some films, such as molecules of water, or silicon with under four anions."], "this_stack": {"electron_barrier_ev": 2.429, "hole_barrier_ev": 0.64, "r2scan_gap_at_one_k_point_ev": 1.662}, "mean_of_all_stacks": {"electron_barrier_ev": 2.764, "hole_barrier_ev": 0.304, "percent_with_a_gap": 100.0}, "partly_crystallised": false, "strongest_bragg_peak_of_the_cations": 0.383, "closest_pair_across_without_hydrogen": {"atoms": "S–O", "angstrom": 2.65}, "hydrogens_on_no_anion": 0, "oxygens_with_two_or_more_hydrogens": 0, "quench_ps": 13.8, "structure_from_learned_potential": {"lattice_angstrom": [[10.97, 0.0, 0.0], [-5.485, 9.5, 0.0], [0.0, 0.0, 24.151]], "sites_fractional": [["W", 0.1553, 0.658, 0.0624], ["S", 0.8228, 0.3261, 0.0002], ["S", 0.8227, 0.3233, 0.1275], ["W", 0.323, 0.9919, 0.061], ["S", 0.9871, 0.6561, 0.9993], ["S", 0.9898, 0.6595, 0.1279], ["W", 0.1534, 0.1551, 0.0593], ["S", 0.8222, 0.8242, 0.9973], ["S", 0.8213, 0.8238, 0.1272], ["W", 0.3216, 0.4929, 0.06], ["S", 0.9849, 0.1564, 0.9965], ["S", 0.9917, 0.1575, 0.1255], ["W", 0.4894, 0.8249, 0.0617], ["S", 0.1533, 0.4927, 0.997], ["S", 0.1574, 0.4915, 0.1264], ["W", 0.4907, 0.3239, 0.0598], ["S", 0.1541, 0.9874, 0.9953], ["S", 0.1563, 0.9931, 0.1255], ["W", 0.6555, 0.6579, 0.0617], ["S", 0.3212, 0.3242, 0.9956], ["S", 0.3221, 0.3236, 0.1216], ["W", 0.8214, 0.9898, 0.0621], ["S", 0.4901, 0.6591, 0.9962], ["S", 0.4875, 0.6564, 0.1258], ["W", 0.6544, 0.1566, 0.0624], ["S", 0.3217, 0.8234, 0.9971], ["S", 0.323, 0.8261, 0.1265], ["W", 0.8217, 0.4919, 0.0639], ["S", 0.4904, 0.1572, 0.9958], ["S", 0.4879, 0.1591, 0.1259], ["W", 0.9879, 0.824, 0.0622], ["S", 0.6592, 0.4926, 0.997], ["S", 0.6516, 0.4898, 0.1267], ["W", 0.9902, 0.3248, 0.0622], ["S", 0.6563, 0.9918, 0.997], ["S", 0.6554, 0.9908, 0.1269], ["O", 0.4919, 0.1739, 0.4369], ["O", 0.248, 0.3588, 0.6088], ["O", 0.8828, 0.2421, 0.6159], ["O", 0.9283, 0.4503, 0.3417], ["Tb", 0.1221, 0.1784, 0.2746], ["Tb", 0.051, 0.4891, 0.8557], ["O", 0.183, 0.579, 0.42], ["Tb", 0.6685, 0.8096, 0.54], ["O", 0.9465, 0.8372, 0.7216], ["O", 0.8636, 0.0305, 0.3646], ["Tb", 0.6611, 0.4811, 0.5798], ["Tb", 0.2496, 0.2448, 0.8674], ["O", 0.4841, 0.4013, 0.8813], ["O", 0.4568, 0.288, 0.5424], ["Tb", 0.9025, 0.1473, 0.8548], ["O", 0.5574, 0.3438, 0.3173], ["Tb", 0.6666, 0.045, 0.6424], ["Tb", 0.4273, 0.59, 0.6298], ["Tb", 0.5257, 0.3895, 0.449], ["O", 0.4762, 0.8198, 0.6511], ["O", 0.0887, 0.3041, 0.3377], ["O", 0.1016, 0.322, 0.8859], ["O", 0.2289, 0.701, 0.2672], ["Tb", 0.8187, 0.7109, 0.4494], ["O", 0.2782, 0.3194, 0.7852], ["O", 0.0559, 0.4484, 0.5197], ["Tb", 0.1429, 0.0522, 0.7557], ["O", 0.8897, 0.7442, 0.3605], ["Tb", 0.9761, 0.4867, 0.6048], ["O", 0.7613, 0.4885, 0.4249], ["Tb", 0.4936, 0.506, 0.2972], ["O", 0.0501, 0.1795, 0.5157], ["Tb", 0.8753, 0.802, 0.6352], ["Tb", 0.8144, 0.3309, 0.7417], ["O", 0.0315, 0.7041, 0.4788], ["Tb", 0.6786, 0.9966, 0.4217], ["O", 0.0268, 0.0544, 0.8319], ["O", 0.5142, 0.4198, 0.6545], ["O", 0.5788, 0.5586, 0.3838], ["O", 0.8663, 0.2371, 0.4312], ["Tb", 0.2467, 0.8723, 0.8635], ["O", 0.1887, 0.6676, 0.5932], ["O", 0.6129, 0.3196, 0.7767], ["O", 0.0784, 0.1752, 0.7019], ["O", 0.401, 0.6397, 0.5235], ["O", 0.8983, 0.5185, 0.7969], ["Tb", 0.4674, 0.0944, 0.7678], ["Tb", 0.4906, 0.4272, 0.7455], ["Tb", 0.8645, 0.2206, 0.5232], ["O", 0.382, 0.5569, 0.7162], ["O", 0.3047, 0.9252, 0.5301], ["O", 0.705, 0.6239, 0.271], ["Tb", 0.7702, 0.5219, 0.3342], ["O", 0.2292, 0.1462, 0.3485], ["Tb", 0.4512, 0.6365, 0.4237], ["O", 0.0254, 0.9538, 0.2747], ["O", 0.866, 0.5971, 0.6283], ["Tb", 0.8497, 0.2146, 0.3308], ["O", 0.0083, 0.4731, 0.6937], ["O", 0.8075, 0.9625, 0.6147], ["Tb", 0.1004, 0.9296, 0.5175], ["O", 0.0657, 0.975, 0.4348], ["Tb", 0.3113, 0.8756, 0.6265], ["Tb", 0.8552, 0.8062, 0.8122], ["Tb", 0.5168, 0.126, 0.5231], ["O", 0.6561, 0.1073, 0.7242], ["O", 0.299, 0.9258, 0.316], ["O", 0.1298, 0.006, 0.6081], ["O", 0.3498, 0.1544, 0.7129], ["Tb", 0.0898, 0.1804, 0.4147], ["O", 0.9157, 0.1694, 0.2496], ["O", 0.2646, 0.8427, 0.7142], ["Tb", 0.9461, 0.4762, 0.4422], ["O", 0.3142, 0.0927, 0.8332], ["O", 0.309, 0.3755, 0.4432], ["O", 0.7338, 0.9193, 0.8376], ["Tb", 0.7077, 0.4653, 0.8483], ["O", 0.3071, 0.3708, 0.2425], ["Tb", 0.0256, 0.1475, 0.6177], ["O", 0.8777, 0.8179, 0.5363], ["Tb", 0.3552, 0.2134, 0.6267], ["O", 0.7576, 0.3488, 0.54], ["O", 0.1922, 0.5991, 0.7845], ["O", 0.0826, 0.8324, 0.807], ["O", 0.1145, 0.674, 0.9001], ["Tb", 0.1609, 0.5274, 0.3334], ["Tb", 0.8029, 0.8457, 0.2967], ["Tb", 0.4625, 0.8411, 0.3118], ["O", 0.9556, 0.2892, 0.7871], ["O", 0.4939, 0.0928, 0.6155], ["Tb", 0.2318, 0.7059, 0.5023], ["O", 0.6263, 0.8526, 0.2676], ["O", 0.6459, 0.675, 0.6115], ["O", 0.6187, 0.0809, 0.3404], ["Tb", 0.4542, 0.1414, 0.3503], ["O", 0.6667, 0.6011, 0.7916], ["O", 0.6577, 0.0214, 0.5183], ["O", 0.6813, 0.8113, 0.4496], ["Tb", 0.1031, 0.9141, 0.352], ["Tb", 0.046, 0.6829, 0.7402], ["Tb", 0.3899, 0.7548, 0.7485], ["O", 0.8034, 0.3093, 0.8759], ["O", 0.6294, 0.5719, 0.5044], ["O", 0.431, 0.9007, 0.8164], ["Tb", 0.1507, 0.3877, 0.7363], ["O", 0.3869, 0.613, 0.3329], ["Tb", 0.2321, 0.4013, 0.5218], ["O", 0.8481, 0.6789, 0.8854], ["O", 0.4647, 0.8376, 0.4043], ["H", 0.2186, 0.6893, 0.2277], ["H", 0.8511, 0.119, 0.2201], ["H", 0.2539, 0.8474, 0.2879], ["H", 0.3232, 0.376, 0.2029], ["H", 0.7777, 0.2887, 0.9145], ["H", 0.4953, 0.4878, 0.8964], ["H", 0.9402, 0.69, 0.8942], ["H", 0.6353, 0.8915, 0.8388]]}, "structure_after_r2scan": {"lattice_angstrom": [[10.97, 0.0, 0.0], [-5.485, 9.5, 0.0], [0.0, 0.0, 24.151]], "sites_fractional": [["W", 0.1747, 0.6217, 0.069], ["S", 0.8426, 0.2878, 0.0054], ["S", 0.8429, 0.2867, 0.1343], ["W", 0.3425, 0.954, 0.0681], ["S", 0.0068, 0.6192, 0.0047], ["S", 0.0086, 0.6221, 0.135], ["W", 0.1753, 0.1193, 0.067], ["S", 0.8414, 0.788, 0.0041], ["S", 0.8424, 0.7879, 0.1345], ["W", 0.3418, 0.4544, 0.0682], ["S", 0.0069, 0.1201, 0.0029], ["S", 0.0126, 0.1216, 0.1327], ["W", 0.5087, 0.7878, 0.0694], ["S", 0.1755, 0.4565, 0.0034], ["S", 0.1753, 0.4551, 0.1335], ["W", 0.5095, 0.2872, 0.0678], ["S", 0.1745, 0.9511, 0.0023], ["S", 0.176, 0.9547, 0.1329], ["W", 0.676, 0.6211, 0.0693], ["S", 0.3418, 0.2873, 0.0026], ["S", 0.3416, 0.2848, 0.1318], ["W", 0.8422, 0.954, 0.0691], ["S", 0.5098, 0.6221, 0.004], ["S", 0.5084, 0.6203, 0.1341], ["W", 0.6751, 0.12, 0.0693], ["S", 0.3419, 0.7862, 0.0035], ["S", 0.3422, 0.7888, 0.134], ["W", 0.8421, 0.4549, 0.0703], ["S", 0.5102, 0.1204, 0.003], ["S", 0.5082, 0.1209, 0.1335], ["W", 0.0078, 0.7868, 0.0688], ["S", 0.6775, 0.4555, 0.0038], ["S", 0.6735, 0.4532, 0.1343], ["W", 0.0104, 0.2883, 0.0685], ["S", 0.6753, 0.9539, 0.0041], ["S", 0.6755, 0.9541, 0.1345], ["O", 0.5034, 0.1883, 0.4301], ["O", 0.2379, 0.3668, 0.6078], ["O", 0.8735, 0.2558, 0.6155], ["O", 0.9128, 0.4426, 0.3378], ["Tb", 0.1417, 0.1883, 0.2765], ["Tb", 0.0445, 0.5023, 0.8541], ["O", 0.1613, 0.5875, 0.4192], ["Tb", 0.658, 0.8247, 0.5388], ["O", 0.9398, 0.8461, 0.7211], ["O", 0.8506, 0.0313, 0.3661], ["Tb", 0.6553, 0.501, 0.5709], ["Tb", 0.2411, 0.2561, 0.8651], ["O", 0.4757, 0.4143, 0.8847], ["O", 0.4531, 0.3043, 0.5363], ["Tb", 0.8916, 0.1572, 0.8498], ["O", 0.5481, 0.3733, 0.3214], ["Tb", 0.6572, 0.0583, 0.6389], ["Tb", 0.4178, 0.5997, 0.6265], ["Tb", 0.5213, 0.404, 0.4367], ["O", 0.4652, 0.8321, 0.6482], ["O", 0.0788, 0.2973, 0.3348], ["O", 0.086, 0.3275, 0.887], ["O", 0.2127, 0.6956, 0.2712], ["Tb", 0.8071, 0.7302, 0.4416], ["O", 0.2712, 0.3344, 0.7841], ["O", 0.0559, 0.4566, 0.5188], ["Tb", 0.1354, 0.0615, 0.753], ["O", 0.8948, 0.7592, 0.3549], ["Tb", 0.9684, 0.5004, 0.6009], ["O", 0.7552, 0.5077, 0.4196], ["Tb", 0.5115, 0.5638, 0.2903], ["O", 0.0466, 0.1855, 0.5129], ["Tb", 0.8655, 0.8119, 0.6339], ["Tb", 0.8083, 0.3455, 0.7361], ["O", 0.0216, 0.7128, 0.4793], ["Tb", 0.6619, 0.0123, 0.4204], ["O", 0.0216, 0.0678, 0.8295], ["O", 0.5063, 0.4359, 0.6484], ["O", 0.5981, 0.6047, 0.3777], ["O", 0.8635, 0.2429, 0.4288], ["Tb", 0.2428, 0.8814, 0.8603], ["O", 0.1777, 0.6859, 0.5903], ["O", 0.6075, 0.3302, 0.7733], ["O", 0.0645, 0.1838, 0.7023], ["O", 0.3928, 0.6505, 0.5243], ["O", 0.8915, 0.5296, 0.7949], ["Tb", 0.4588, 0.1045, 0.764], ["Tb", 0.4816, 0.4352, 0.7409], ["Tb", 0.8617, 0.2294, 0.5216], ["O", 0.3757, 0.57, 0.7143], ["O", 0.2976, 0.941, 0.5264], ["O", 0.7282, 0.646, 0.2616], ["Tb", 0.7735, 0.5368, 0.3273], ["O", 0.2314, 0.1495, 0.3517], ["Tb", 0.4519, 0.6507, 0.4246], ["O", 0.0444, 0.9628, 0.2758], ["O", 0.853, 0.6055, 0.6266], ["Tb", 0.8433, 0.2126, 0.3266], ["O", 0.0078, 0.4916, 0.691], ["O", 0.7989, 0.9754, 0.6111], ["Tb", 0.0843, 0.931, 0.5164], ["O", 0.0484, 0.9711, 0.4322], ["Tb", 0.3012, 0.8917, 0.6243], ["Tb", 0.8471, 0.8125, 0.8113], ["Tb", 0.506, 0.1373, 0.518], ["O", 0.6493, 0.117, 0.7221], ["O", 0.313, 0.9575, 0.2996], ["O", 0.1179, 0.0113, 0.6083], ["O", 0.3468, 0.1798, 0.7107], ["Tb", 0.0688, 0.1758, 0.4141], ["O", 0.9001, 0.1176, 0.2532], ["O", 0.2646, 0.8702, 0.7146], ["Tb", 0.929, 0.4827, 0.4439], ["O", 0.3069, 0.1037, 0.8312], ["O", 0.307, 0.3951, 0.4371], ["O", 0.7256, 0.9252, 0.8369], ["Tb", 0.6961, 0.4698, 0.8467], ["O", 0.3126, 0.3958, 0.2427], ["Tb", 0.019, 0.1593, 0.6171], ["O", 0.8604, 0.8185, 0.5346], ["Tb", 0.3517, 0.2271, 0.6222], ["O", 0.7685, 0.3756, 0.5319], ["O", 0.1874, 0.6193, 0.7831], ["O", 0.0728, 0.8384, 0.8075], ["O", 0.1213, 0.6856, 0.9046], ["Tb", 0.1479, 0.5224, 0.3353], ["Tb", 0.8155, 0.8664, 0.2937], ["Tb", 0.4432, 0.8406, 0.3121], ["O", 0.949, 0.3066, 0.7847], ["O", 0.4872, 0.1107, 0.6123], ["Tb", 0.227, 0.7185, 0.4985], ["O", 0.5935, 0.8024, 0.2729], ["O", 0.638, 0.6871, 0.6089], ["O", 0.6104, 0.0807, 0.3339], ["Tb", 0.4583, 0.1618, 0.3433], ["O", 0.6579, 0.6078, 0.7904], ["O", 0.6481, 0.037, 0.518], ["O", 0.6726, 0.8334, 0.4487], ["Tb", 0.1141, 0.9143, 0.3529], ["Tb", 0.0399, 0.696, 0.7371], ["Tb", 0.3879, 0.7717, 0.7455], ["O", 0.8, 0.3278, 0.8781], ["O", 0.6092, 0.5845, 0.4954], ["O", 0.4308, 0.9151, 0.8149], ["Tb", 0.1449, 0.4025, 0.7325], ["O", 0.3735, 0.62, 0.3375], ["Tb", 0.2305, 0.4098, 0.5182], ["O", 0.8387, 0.6828, 0.8864], ["O", 0.4417, 0.8478, 0.4059], ["H", 0.1919, 0.6831, 0.232], ["H", 0.8598, 0.1044, 0.2167], ["H", 0.2577, 0.8977, 0.2691], ["H", 0.2967, 0.431, 0.2086], ["H", 0.7772, 0.3039, 0.9166], ["H", 0.4914, 0.5071, 0.8935], ["H", 0.9317, 0.6976, 0.8957], ["H", 0.6276, 0.9002, 0.8376]]}, "definitions": "The barrier for holes is the channel's valence edge less the insulator's, and that for electrons is the insulator's conduction edge less the channel's. By our own rule, the glass's valence edge passes over one filled level for every 20 anions, which in oxides usually puts it 0.2 to 0.7 eV under the highest, and with nitrogen can put it further. Its conduction edge passes over up to as many empty levels that are spread over fewer than ten atoms.", "run_times": ["r²SCAN and HSE06 on the channel in our DFT code, 2 runs (3 to 12 atoms): 22 to 28 s each on 16 vCPUs (AMD EPYC, Intel Xeon).", "melt, quench and vibrations of the glass with PET-MAD, 6 runs (95 atoms): 2,027 to 2,539 s each on 4 vCPUs (AMD EPYC).", "r²SCAN relaxation of the glass in our DFT code, 6 runs (95 atoms): 109 to 561 s each on 16 vCPUs (AMD EPYC, Intel Xeon).", "levels of the glass in our DFT code, once with HSE06 and twice with dielectric-dependent PBE0, 6 runs (95 atoms): 208 to 405 s each on 16 vCPUs (AMD EPYC).", "melt and quench of the film with PET-MAD, 16 runs (117 atoms): 1,512 to 6,710 s each on 4 vCPUs (AMD EPYC).", "relaxation of the sheet on the film with PET-MAD and D3, 16 runs (153 atoms): 226 to 657 s each on 4 vCPUs (AMD EPYC, Intel Xeon).", "r²SCAN+rVV10 relaxation of the stack in our DFT code, 16 runs (153 atoms): 69 to 399 s each on 16 vCPUs (AMD EPYC, Intel Xeon)."]}